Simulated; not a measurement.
{"series": "Capture at the levels of C_O–Sn_Hf in monoclinic HfO₂", "what_changes": "the charge", "about": "These values are gathered from the members' own records, and the series may have further members that aren't given here. A pair of members is compared in the methods that have both. The methods disagree on it if two put it in opposite orders, each by more than any stated margin, and it's otherwise too close to tell if one is within that margin. Signs are counted likewise. A percentage is null where the mean size is within the margin. Agreement between methods doesn't show that they're right.", "quantities": [{"quantity": "the level above the valence band, in eV", "methods_and_checks": ["DFT, in supercells of 120 to 224 sites, with the screened hybrid HSE06, r²SCAN with 1/ε∞ of exact exchange (DD-r²SCAN), the middle-range hybrid HISS and plain r²SCAN. Each has its own band edges and its own curves, along the line between the two charges' minima. A small v is a vacancy. HSE06's levels passed their lab check, missing 55 measured ones, mostly in Si, Ge and GaN, by 0.13 eV on average (10% of the gap), while HISS's and r²SCAN's failed it. HSE06's differences within a host missed by 0.14 eV, nearly their own mean size, its only three in oxides were about 0.4 eV too shallow, and no gate oxide or silicon nitride was checked."], "members": [{"member": "(+3/+2)", "note": "It lies on site 2 of O's 2 kinds (3 Hf at a mean 2.08 Å in the crystal). +3 is never the stable charge. Its own record has further notes. In C_O–Sn_Hf(+3), Sn has left its site. In C_O–Sn_Hf(+3), C has left its site. In C_O–Sn_Hf(+2), Sn has left its site. In C_O–Sn_Hf(+2), C has left its site.", "HSE06": 2.15, "DD-r²SCAN": 2.6, "HISS": 2.63, "r²SCAN": 1.47}, {"member": "(+1/0)", "note": "It lies on site 2 of O's 2 kinds (3 Hf at a mean 2.08 Å in the crystal). +1 is never the stable charge. 0 is never the stable charge. Its own record has further notes.", "HSE06": 3.13, "DD-r²SCAN": 3.36, "HISS": 3.56, "r²SCAN": 2.2}, {"member": "(-1/-2)", "note": "It lies on site 1 of O's 2 kinds (4 Hf at a mean 2.20 Å in the crystal). -1 is never the stable charge.", "HSE06": 3.02, "DD-r²SCAN": 3.56, "HISS": 3.71, "r²SCAN": 2.31}], "agreement": {"margin": 0.03, "all methods": {"on_each_member's_sign": {"disagree": 0}}, "DD-r²SCAN against HSE06": {"on_each_member's_sign": {"disagree": 0}, "mean_difference": 0.407, "mean_absolute_difference_as_percent_of_the_mean_size": 14.7, "mean_absolute_difference_in_changes_between_members_as_percent_of_their_mean_size": 31.6}, "HISS against HSE06": {"on_each_member's_sign": {"disagree": 0}, "mean_difference": 0.533, "mean_absolute_difference_as_percent_of_the_mean_size": 19.3, "mean_absolute_difference_in_changes_between_members_as_percent_of_their_mean_size": 26.5}, "r²SCAN against HSE06": {"on_each_member's_sign": {"disagree": 0}, "mean_difference": -0.773, "mean_absolute_difference_as_percent_of_the_mean_size": 28.0, "mean_absolute_difference_in_changes_between_members_as_percent_of_their_mean_size": 25.5}}}, {"quantity": "the mean of the two charges' relaxation energies, in eV", "methods_and_checks": ["DFT, in supercells of 120 to 224 sites, with the screened hybrid HSE06, r²SCAN with 1/ε∞ of exact exchange (DD-r²SCAN), the middle-range hybrid HISS and plain r²SCAN. Each has its own band edges and its own curves, along the line between the two charges' minima. A small v is a vacancy. These missed their lab check: 20 in HSE06, mostly in GaN, were too large by 0.17 eV on average (53% of their mean), as an offset and not a factor, though changes within a host were good to 28%."], "members": [{"member": "(+3/+2)", "note": "It lies on site 2 of O's 2 kinds (3 Hf at a mean 2.08 Å in the crystal). +3 is never the stable charge. Its own record has further notes. In C_O–Sn_Hf(+3), Sn has left its site. In C_O–Sn_Hf(+3), C has left its site. In C_O–Sn_Hf(+2), Sn has left its site. In C_O–Sn_Hf(+2), C has left its site.", "HSE06": 1.3, "DD-r²SCAN": 1.37, "HISS": 1.42}, {"member": "(+1/0)", "note": "It lies on site 2 of O's 2 kinds (3 Hf at a mean 2.08 Å in the crystal). +1 is never the stable charge. 0 is never the stable charge. Its own record has further notes. HSE06's, DD-r²SCAN's, HISS's and r²SCAN's rest on an extended curve.", "HSE06": 3.34, "DD-r²SCAN": 3.48, "HISS": 3.69, "r²SCAN": 3.04}, {"member": "(-1/-2)", "note": "It lies on site 1 of O's 2 kinds (4 Hf at a mean 2.20 Å in the crystal). -1 is never the stable charge.", "HSE06": 0.98, "HISS": 1.05, "r²SCAN": 0.92}]}, {"quantity": "the classical barrier to capturing an electron, in eV, where the level is in the gap and the curves give one under 2.5", "methods_and_checks": ["DFT, in supercells of 120 to 224 sites, with the screened hybrid HSE06, r²SCAN with 1/ε∞ of exact exchange (DD-r²SCAN), the middle-range hybrid HISS and plain r²SCAN. Each has its own band edges and its own curves, along the line between the two charges' minima. A small v is a vacancy. These missed their lab check: half of 16 in HSE06 were 0.12 to 2.3 eV where the measured activation energy is under 0.09, so a high one doesn't show that the real capture is slow."], "members": [{"member": "(+3/+2)", "note": "It lies on site 2 of O's 2 kinds (3 Hf at a mean 2.08 Å in the crystal). +3 is never the stable charge. Its own record has further notes. In C_O–Sn_Hf(+3), Sn has left its site. In C_O–Sn_Hf(+3), C has left its site. In C_O–Sn_Hf(+2), Sn has left its site. In C_O–Sn_Hf(+2), C has left its site."}, {"member": "(+1/0)", "note": "It lies on site 2 of O's 2 kinds (3 Hf at a mean 2.08 Å in the crystal). +1 is never the stable charge. 0 is never the stable charge. Its own record has further notes. HSE06's, DD-r²SCAN's, HISS's and r²SCAN's rest on an extended curve."}, {"member": "(-1/-2)", "note": "It lies on site 1 of O's 2 kinds (4 Hf at a mean 2.20 Å in the crystal). -1 is never the stable charge."}]}, {"quantity": "the classical barrier to capturing a hole, in eV, where the level is in the gap and the curves give one under 2.5", "methods_and_checks": ["DFT, in supercells of 120 to 224 sites, with the screened hybrid HSE06, r²SCAN with 1/ε∞ of exact exchange (DD-r²SCAN), the middle-range hybrid HISS and plain r²SCAN. Each has its own band edges and its own curves, along the line between the two charges' minima. A small v is a vacancy. These missed their lab check: half of 16 in HSE06 were 0.12 to 2.3 eV where the measured activation energy is under 0.09, so a high one doesn't show that the real capture is slow."], "members": [{"member": "(+3/+2)", "note": "It lies on site 2 of O's 2 kinds (3 Hf at a mean 2.08 Å in the crystal). +3 is never the stable charge. Its own record has further notes. In C_O–Sn_Hf(+3), Sn has left its site. In C_O–Sn_Hf(+3), C has left its site. In C_O–Sn_Hf(+2), Sn has left its site. In C_O–Sn_Hf(+2), C has left its site.", "r²SCAN": 0.04}, {"member": "(+1/0)", "note": "It lies on site 2 of O's 2 kinds (3 Hf at a mean 2.08 Å in the crystal). +1 is never the stable charge. 0 is never the stable charge. Its own record has further notes. HSE06's is not found, as the level stops moving.", "r²SCAN": 0.0}, {"member": "(-1/-2)", "note": "It lies on site 1 of O's 2 kinds (4 Hf at a mean 2.20 Å in the crystal). -1 is never the stable charge. HSE06's, DD-r²SCAN's, HISS's and r²SCAN's rest on an extended curve."}]}]}